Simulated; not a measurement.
{"formula": "MoNi6Al", "space_group": "P4/mmm", "property": "orbital make-up of the electronic states", "method": {"name": "r²SCAN, with Löwdin's projections of the states", "program": "our DFT code", "known_error": "In our tests on 61 crystals, our DFT code and VASP agreed within 0.05 eV on a centre and 1 point on a share nine times in ten, but another choice of orbitals often changes a share by 10 to 60% of itself, and typically moves a centre by 0.1 eV, or by 0.3 for an early metal's d and 0.7 for a metal's p."}, "notes": ["Our DFT code projects the states on free atoms' orbitals, made orthogonal by Löwdin's method, and our own script averages over energy, so counts and shares are approximate.", "A shell's centre is the mean energy of the middle 80% of its filled states, over all its element's atoms, and its marks are the means around their 10% and 90% points. Its count includes its share of the bonds, so a formally empty shell has one too.", "Energies are from the Fermi level, and states are counted down to −12 eV, or −17 for Mo 4d and Al 3p. A shell may have gaps between its marks, so its centre is a mean and needn't be a level. Weight in a distant band can pull a mark far out, and the centre too.", "Densities of states are of both spins, and are converged to about 5%, except beside narrow peaks and in dips. Those at the Fermi level are averaged over about 0.1 eV, so beside a steep edge they take in its tail.", "The rest of the states lies in shells that aren't named, such as most elements' outer s, or in no orbital, as between the atoms. Most metals' empty p shells aren't projected on, so their neighbours' counts and shares take in part of that weight."], "structure": {"cell": {"a": 3.561, "c": 7.109}, "sites": [["Mo", "1a", 0, 0, 0], ["Ni", "1c", 0.5, 0.5, 0], ["Ni", "1d", 0.5, 0.5, 0.5], ["Ni", "4i", 0, 0.5, 0.2502], ["Al", "1b", 0, 0, 0.5]], "relaxed_in": "r²SCAN", "starting_structure": "a calculated one from the Alexandria database"}, "values": {"filled_shells": {"Mo 4d": {"electrons_per_atom": 5.3, "centre_eV": -3.89, "lower_mark_eV": -5.8, "upper_mark_eV": -1.1}, "Ni 3d": {"electrons_per_atom": 8.8, "centre_eV": -2.45, "lower_mark_eV": -4.3, "upper_mark_eV": -1.0}, "Al 3p": {"electrons_per_atom": 2.5, "centre_eV": -4.5, "lower_mark_eV": -7.4, "upper_mark_eV": -1.6}}, "states_at_the_fermi_level_per_eV_per_atom": 0.81, "mean_states_per_eV_per_atom_in_ranges_from_the_fermi_level": {"−1.5 to 0 eV": 1.1, "−0.3 to 0 eV": 0.42, "0 to 0.3 eV": 1.01, "0 to 1.5 eV": 0.76}, "shares_at_the_fermi_level_percent": {"Ni 3d": 58, "Mo 4d": 31, "Al 3p": 6, "the rest": 5}, "states_at_the_fermi_level_per_eV_per_atom_of_its_element": {"Mo 4d": 2.01, "Ni 3d": 0.62, "Al 3p": 0.41}}, "ground_state": {"method": "r²SCAN", "program": "our DFT code", "energy_above_hull_meV_per_atom": 24, "magnetic_order": "none"}, "notes_on_the_results": {"notes": ["Within 1.5 eV of the Fermi level the density of states, per eV and atom and averaged over about 0.1 eV, is highest (2.39) at the lower end of that range. Within 1.5 eV of the Fermi level it is lowest (0.19) at −0.30 eV."]}, "run_times": {"this_property": ["Our DFT code, r²SCAN single point with density of states (8 atoms, 500 k-points, 3,240-point k-mesh for the density of states): 50 s on 4 vCPUs (AMD EPYC)."]}}